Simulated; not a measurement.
{"formula": "K2CN2", "space_group": "C2/m", "property": "relaxed structure and formation energy", "method": {"name": "r²SCAN", "program": "dft", "known_error": "On compounds other than oxides and halides in our tests, it missed measured formation enthalpies by 0.06 eV per atom and volumes by 1.6% on average. Its competing phases and elements may have used one too. Put on one zero, their energies agreed within 0.13 meV per atom in nine of ten, but about one magnetic run in fifty ended in another state."}, "notes": ["A learned potential took the relaxation's first steps, and DFT finished it. No distortion of lower symmetry was looked for, except any that an order of spins or orbitals brings, so the crystal may be unstable against one.", "The hull is built from a list of measured and predicted phases of these elements, in the same method. Most of those were relaxed by a learned potential and then loosely by DFT, which in a few left the potential's cell as it was.", "The formation energy is relative to bcc K, graphite and N₂ molecules.", "The relaxed crystal is itself among the listed phases, one from the Materials Project.", "The gap in r²SCAN is typically 20 to 30% too narrow, by our tests."], "structure": {"cell": {"a": 5.784, "b": 5.686, "c": 5.74, "beta": 108.41}, "sites": [["K", "4i", 0.3239, 0, 0.7127], ["C", "2a", 0, 0, 0], ["N", "4i", 0.1606, 0, 0.2021]], "relaxed_in": "r²SCAN", "before_relaxation": {"source": "a calculated one from the Materials Project", "space_group": "C2/m", "cell": {"a": 5.771, "b": 5.679, "c": 5.771, "beta": 108.46}, "sites": [["K", "4i", 0.326, 0, 0.7121], ["C", "2a", 0, 0, 0], ["N", "4i", 0.1571, 0, 0.2042]]}}, "values": {"formation_energy_eV_per_atom": -0.598, "energy_above_hull_meV_per_atom": 0, "cohesive_energy_eV_per_atom": 4.38, "band_gap_eV": 3.87, "gap_is_direct": true, "least_direct_gap_eV": 3.87, "density_g_per_cm3": 2.19, "volume_Å3_per_atom": 17.91, "magnetic_order": "none", "dimensions_of_bonding": 3, "is_polar": false, "nearest_neighbours_Å": {"C–N": 1.24, "K–N": 2.78}, "neighbours": {"K": "5 N at 2.78 to 2.99 Å and 1 C at 2.86 Å [1 more N at 3.23 Å]", "C": "2 N at 1.24 Å (180° apart) and 2 K at 2.86 Å", "N": "1 C at 1.24 Å and 5 K at 2.78 to 2.99 Å"}, "shortest_distances_of_other_pairs_Å": {"K–K": 3.28}, "lowest_mixture_of_other_formulas": [{"formula": "K5(CN2)3", "space_group": "Im-3m", "share_of_atoms": 0.933, "formation_energy_eV_per_atom": -0.468, "structure_is_from": "the Materials Project"}, {"formula": "K", "share_of_atoms": 0.067}], "energy_above_that_mixture_meV_per_atom": -161}, "notes_on_the_results": {"notes": ["Learned potentials relaxed some other structures of this formula and put them higher, and DFT didn't calculate them, so one may still be lower. Of those with another symmetry than this one, the nearest is in space group I4/mmm, and is estimated to lie about 60 meV per atom higher.", "No moments survive from a start with parallel spins.", "The band gap is direct, at Γ."]}, "run_times": {"relaxation_and_ground_state": ["r²SCAN single point, 2 runs (5 atoms): 6 s (96 k-points, spin-polarised) and 8 s (484 k-points) on 4 vCPUs (AMD EPYC).", "r²SCAN relaxation (5 atoms, 96 k-points, 4 steps): 7 s on 4 vCPUs (AMD EPYC).", "r²SCAN single point with band energies, 2 runs (5 atoms, 96 k-points): 5 s (bands at 5 k-points) and 8 s (bands at 172 k-points) on 4 vCPUs (AMD EPYC).", "Together these used 2.3 vCPU-minutes."]}}